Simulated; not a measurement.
{"formula": "TiCrSi", "space_group": "Pnma", "property": "Bader charges", "method": {"name": "r²SCAN, with Bader's analysis of the density", "program": "our DFT code", "known_error": "In our tests on over 100 crystals, our DFT code's and VASP's mean charges of an element differed by 0.01 e in the median, and by about 0.3 e at most, in perchlorates, where our DFT code's match a calculation with all the electrons."}, "notes": ["A Bader charge is not an oxidation state: in a salt it's usually smaller, and in an alloy it also counts how the atoms share the space.", "Our own script averages the atoms' charges, and gives any maximum of the density on a bond between two like atoms of a non-metal or metalloid to those atoms.", "Electrons between the atoms, as in an electride, count as an atom's unless the density has a maximum there.", "The remaining notes are on the crystal's structure and ground state.", "r²SCAN puts the magnetic metals Cr, Fe and Co too low in energy beside many of their compounds, so one that has been made can seem unstable, most of all where that element is among its competing phases.", "r²SCAN can give a metal moments that are too large, or that the real one lacks, and can choose the wrong order."], "values": {"mean_charges_e": {"Ti": 1.29, "Cr": 0.24, "Si": -1.53}, "mean_basin_volumes_Å3": {"Ti": 10.6, "Cr": 12.7, "Si": 19.1}}, "structure": {"cell": {"a": 6.469, "b": 3.402, "c": 7.705}, "sites": [["Ti", "4c", 0.0397, 0.25, 0.1681], ["Cr", "4c", 0.1295, 0.25, 0.5604], ["Si", "4c", 0.2546, 0.25, 0.8609]], "relaxed_in": "r²SCAN", "starting_structure": "a calculated one from the Open Quantum Materials Database"}, "ground_state": {"method": "r²SCAN", "program": "our DFT code", "energy_above_hull_meV_per_atom": 10, "magnetic_order": "antiferromagnetic"}, "run_times": {"this_property": ["Our DFT code, r²SCAN single point with Bader charges (12 atoms, 540 k-points, spin-polarised): 2.0 min on 16 vCPUs (Intel Xeon)."]}}